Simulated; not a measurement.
{"formula": "Mg2SnN", "space_group": "P6_3/mmc", "property": "band gap", "method": {"name": "HSE06, without phonons or spin–orbit coupling, but for the values that name the coupling", "program": "dft", "known_error": "In our tests HSE06 closed several narrow gaps, of up to 0.3 eV, and an optical one of 0.75 eV. A zero can also be false where the real crystal has a lower symmetry."}, "notes": ["The calculation keeps the crystal's symmetry, so it could miss a gap that needs orbitals or charges to order, or atoms to pair."], "structure": {"cell": {"a": 3.225, "c": 15.002}, "sites": [["Mg", "4f", "1/3", "2/3", 0.5679], ["Sn", "2c", "1/3", "2/3", 0.25], ["N", "2a", 0, 0, 0]], "relaxed_in": "r²SCAN", "starting_structure": "a calculated one, made by putting other elements into a structure from the Materials Project or the Crystallography Open Database and relaxing it with the learned potential PET-OMat"}, "values": {"band_gap_eV": 0.0, "band_gap_with_spin_orbit_eV": 0.0}, "ground_state": {"method": "r²SCAN", "program": "dft", "energy_above_hull_meV_per_atom": 58, "band_gap_eV": 0.0, "band_gap_with_spin_orbit_eV": 0.0, "magnetic_order": "none"}, "notes_on_the_results": {"notes": ["When HSE06 is made self-consistent with spin–orbit coupling, there is still no gap."]}, "run_times": {"this_property": ["HSE06 single point with band energies (8 atoms, 162 k-points, bands at 4 k-points): 64 s on 16 vCPUs (Intel Xeon).", "r²SCAN+SOC single point with band energies (8 atoms, 300 k-points, with a search for the band edges over many further k-points): 10 s on 16 vCPUs (AMD EPYC).", "HSE06+SOC single point with band energies (8 atoms, 162 k-points, bands at 2 k-points): 3.5 min on 16 vCPUs (AMD EPYC).", "Together these used 77 vCPU-minutes."]}}